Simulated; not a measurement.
{"formula": "Ca5Co2Sc2O12", "space_group": "C2", "property": "relaxed structure and formation energy", "method": {"name": "r²SCAN+U (U = 2.3 eV on Co)", "program": "dft", "known_error": "On oxides and halides with a U in our tests, it missed measured formation enthalpies by 0.03 eV per atom and volumes by 1% on average. Its competing phases and elements may have used one too. Put on one zero, their energies agreed within 0.13 meV per atom in nine of ten, but about one magnetic run in fifty ended in another state."}, "notes": ["A learned potential took the relaxation's first steps, and DFT finished it. No distortion of lower symmetry was looked for, except any that an order of spins or orbitals brings, so the crystal may be unstable against one.", "The hull is built from a list of measured and predicted phases of these elements, in the same method. Most of those were relaxed by a learned potential and then loosely by DFT, which in a few left the potential's cell as it was.", "The energies of the metals with a U, and of O₂, F₂ and Cl₂, each have a shift that is fitted to measured formation enthalpies.", "A label such as Ca1 counts that element's sites, in the structure's order.", "The formation energy is relative to fcc Ca, Co's fitted energy, hcp Sc (ferromagnetic in r²SCAN, unlike the real metal; the moments lower that metal by about 40 meV per Sc atom) and O₂'s fitted energy.", "In our tests on oxides, the gap in r²SCAN with a U missed measured ones by 0.5 eV on average, and was about as often too wide as too narrow.", "r²SCAN+U can choose the wrong magnetic order, or give one to a crystal that really has none."], "caution": "Some of these results are doubtful; see the notes after them.", "values": {"formation_energy_eV_per_atom": -2.768, "energy_above_hull_meV_per_atom": 71, "band_gap_eV": 1.86, "gap_is_direct": true, "least_direct_gap_eV": 1.86, "density_g_per_cm3": 3.9, "volume_Å3_per_atom": 12.18, "magnetic_order": "antiferromagnetic", "kind_of_order_is_decided_in_this_method": false, "net_moment_μB_per_formula_unit": 0.0, "dimensions_of_bonding": 3, "is_polar": true, "nearest_neighbours_Å": {"Co–O": 1.86, "Sc–O": 2.05, "Ca–O": 2.32}, "neighbours": {"Ca1 and Ca2": "8 O at 2.32 to 2.63 Å", "Ca3": "8 O at 2.33 to 2.63 Å", "Co": "6 O at 1.86 to 1.92 Å [CoO₆ octahedron, angles 85 to 97°]", "Sc1 and Sc2": "6 O at 2.05 to 2.15 Å [distorted ScO₆ trigonal prism]", "O1 and O6": "1 Co at 1.91 to 1.92 Å, 1 Sc at 2.14 to 2.15 Å and 4 Ca at 2.34 to 2.63 Å", "O2, O3, O4 and O5": "1 Co at 1.86 to 1.91 Å, 1 Sc at 2.05 to 2.11 Å and 3 Ca at 2.32 to 2.63 Å"}, "shortest_distances_of_other_pairs_Å": {"Co–Sc": 2.61, "Ca–Co": 3.02, "Ca–Sc": 3.29, "Ca–Ca": 3.34}, "lowest_mixture_of_other_formulas": [{"formula": "Ca3CoScO6", "space_group": "R-3c", "share_of_atoms": 0.524, "formation_energy_eV_per_atom": -3.005, "structure_is_from": "the Materials Project"}, {"formula": "CaSc2O4", "space_group": "Pnma", "share_of_atoms": 0.167, "formation_energy_eV_per_atom": -3.776, "structure_is_from": "the Materials Project"}, {"formula": "CaCo2O4", "space_group": "Pmmn", "share_of_atoms": 0.167, "formation_energy_eV_per_atom": -1.879, "structure_is_from": "the Materials Project"}, {"formula": "CaO2", "space_group": "C2/c", "share_of_atoms": 0.143, "formation_energy_eV_per_atom": -2.259, "structure_is_from": "OQMD"}], "energy_above_that_mixture_meV_per_atom": 71}, "structure": {"cell": {"a": 8.918, "b": 9.093, "c": 6.33, "beta": 94.89}, "sites": [["Ca", "2a", 0, 0, 0], ["Ca", "4c", 0.1827, 0.5441, 0.6266], ["Ca", "4c", 0.1896, 0.6835, 0.1394], ["Co", "4c", 0.25, 0.8627, 0.7543], ["Sc", "2a", 0, 0.362, 0], ["Sc", "2b", 0, 0.874, 0.5], ["O", "4c", 0.0646, 0.7667, 0.7968], ["O", "4c", 0.0712, 0.4726, 0.2812], ["O", "4c", 0.1334, 0.0262, 0.6765], ["O", "4c", 0.1393, 0.197, 0.1443], ["O", "4c", 0.2144, 0.8008, 0.4672], ["O", "4c", 0.2251, 0.428, 0.9559]], "relaxed_in": "r²SCAN+U (U = 2.3 eV on Co)", "before_relaxation": {"source": "a calculated one from the Materials Project", "space_group": "C2", "cell": {"a": 9.025, "b": 9.195, "c": 6.391, "beta": 95.23}, "sites": [["Ca", "2a", 0, 0, 0], ["Ca", "4c", 0.1838, 0.5432, 0.6263], ["Ca", "4c", 0.1908, 0.6832, 0.1399], ["Co", "4c", 0.2496, 0.8621, 0.755], ["Sc", "2a", 0, 0.3626, 0], ["Sc", "2b", 0, 0.8722, 0.5], ["O", "4c", 0.0649, 0.7663, 0.7973], ["O", "4c", 0.0721, 0.4725, 0.2808], ["O", "4c", 0.1327, 0.0251, 0.6764], ["O", "4c", 0.139, 0.197, 0.1435], ["O", "4c", 0.2136, 0.8004, 0.4673], ["O", "4c", 0.2247, 0.4268, 0.9544]]}}, "notes_on_the_results": {"notes": ["The lowest orders that were compared lie within 1 meV per magnetic atom of each other, so in this method the crystal would order only below about 10 K, if at all, unless other pairs of spins couple more strongly.", "Through its 8 O, Ca1 shares faces with 4 Ca and 2 Co, edges with 2 Ca and 3 Sc, and corners with 4 Ca, 2 Co and 2 Sc. Through its 8 O, Ca2 shares faces with 2 Ca and 2 Co, edges with 4 Ca and 3 Sc, and corners with 4 Ca, 2 Co and 2 Sc. Through its 8 O, Ca3 shares faces with 4 Ca and 2 Co, edges with 3 Ca and 3 Sc, and corners with 2 Ca, 2 Co and 2 Sc. Through its 6 O, Co shares faces with 5 Ca and 2 Sc, and corners with 5 Ca. Through its 6 O, Sc1 shares faces with 2 Co, edges with 7 Ca, and corners with 6 Ca. Through its 6 O, Sc2 shares faces with 2 Co, edges with 8 Ca, and corners with 4 Ca.", "No other structure of this formula was found to lie lower.", "The magnetic order is undecided, since the lowest states are too close to rank with confidence.", "The gap depends on the order: in r²SCAN+U and on the same k-points, another state, with a net moment of 2.0 μB per formula unit, has a gap that is 0.09 eV narrower.", "Occupations of the d shells' natural orbitals, out of 1 for each spin, with U = 2.3 eV on Co: Co, majority 1.00 × 2, 0.99, 0.57, 0.55 and minority 1.00, 0.98, 0.46, 0.39, 0.18.", "The electrons with a U may settle in several states, and this is the lowest that a search found in this cell.", "The band gap is direct, at Γ."]}, "run_times": {"relaxation_and_ground_state": ["The learned potential PET-OMat, first guess at the structure, which DFT may not use (21 atoms): 9 s on 4 vCPUs (Intel Xeon).", "r²SCAN+U single point, 17 runs (21 atoms): from 27 s (36 k-points, light settings) to 88 s (36 k-points, spin-polarised) on 4 vCPUs, summing to 15 min.", "r²SCAN+U single point, 17 runs (spin-polarised): from 14 s (21 atoms, 50 k-points, light settings) to 77 s (21 atoms, 150 k-points) on 16 vCPUs (AMD EPYC), summing to 12 min.", "r²SCAN+U search for the lowest filling of the orbitals, 3 runs (21 atoms, 12 k-points, spin-polarised, light settings): 84 s to 7.6 min each on 4 vCPUs, summing to 16 min.", "r²SCAN+U relaxation (21 atoms, 36 k-points, spin-polarised, 6 steps): 28 s on 16 vCPUs (AMD EPYC).", "r²SCAN+U single point with band energies, 2 runs (21 atoms, 150 k-points, spin-polarised): 52 s (bands at 15 k-points) and 86 s (bands at 169 k-points) on 16 vCPUs (AMD EPYC).", "Together these used 5.9 vCPU-hours."]}}